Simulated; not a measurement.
{"formula": "Lu5Ge3C", "space_group": "P6_3/mcm", "property": "optical response and colour of a metal", "method": {"name": "r²SCAN", "program": "dft", "known_error": "In our tests on 21 metals, its reflectance near 633 nm missed the measured one by 4 percentage points in the median, but by 19 to 28 in copper, TiN and AuAl₂, and in an earlier test by 38 in VN."}, "notes": ["The spectrum is that of independent particles, without local fields or spin–orbit coupling. The free electrons' damping isn't calculated, but taken as 0.1 eV. The transitions between bands are smeared by 0.1 eV, and their lifetimes, which would smooth peaks and dips, are left out.", "A reflectance is a flat surface's at normal incidence, and the colour is that of its mirror reflection in daylight. They and ε are means over polarisations. The film is free-standing and has that mean ε, and the sunlight is AM1.5G. The sphere is far smaller than the wavelength, and a value for a range is a mean over photon energy. The dip is the lowest clear local minimum from 390 to 750 nm, and its place is only rough.", "The lowest plasmon is taken as the first energy at which ε₁ rises through zero with an ε₂ under 2, or under 5 if that zero is sharp. The strongest peak of energy loss can lie far higher. Over 8 eV ε₁ often grazes zero, so the plasmon can be many eV wide, and another zero could have counted. Its energy hasn't been tested against measurement."], "values": {"unscreened_plasma_energy_of_free_electrons_eV": 2.25, "least_unscreened_plasma_energy_over_polarisations_eV": 1.41, "polarisation_of_plasmon_and_onset": "along c", "lowest_plasmon_eV": 15.99, "interband_onset_eV": null, "reflectance_percent": {"450 nm": 48, "550 nm": 43, "633 nm": 40, "650 nm": 40}, "permittivity_at_633_nm": {"ε1": 6.2, "ε2": 12}, "dip_in_reflectance": {"wavelength_nm": 630, "reflectance_percent": 40}, "interband_ε2": {"0.5 eV": 26, "0.75 eV": 18, "1 eV": 19, "1.25 eV": 28, "1.5 eV": 21, "2 eV": 13, "3 eV": 12, "5 eV": 7.9}, "colour_CIELAB": {"L*": 72, "a*": -1, "b*": -5, "C*": 5}, "sunlight_absorbed_by_an_opaque_piece_percent": 52, "daylight_through_a_10_nm_film_percent": 30, "width_of_hyperbolic_range_eV": 0.0, "absorption_of_a_small_sphere_in_water_um2_per_um3": {"400 to 700 nm": 14, "700 to 1350 nm": 5.7}, "mean_interband_ε2_from_800_to_2500_nm": 22}, "structure": {"cell": {"a": 8.233, "c": 6.282}, "sites": [["Lu", "4d", "1/3", "2/3", 0], ["Lu", "6g", 0.2204, 0, 0.25], ["Ge", "6g", 0.5906, 0, 0.25], ["C", "2b", 0, 0, 0]], "relaxed_in": "r²SCAN", "starting_structure": "a calculated one from the Materials Project"}, "ground_state": {"method": "r²SCAN", "program": "dft", "energy_above_hull_meV_per_atom": 6, "magnetic_order": "none"}, "notes_on_the_results": {"notes": ["The free electrons' plasma energy is 2.25 eV (1.4 across c and 3.3 along c). The plasmon is given for light polarised along c, where the crystal conducts best. That polarisation's ε₁ first rises through zero at 0.84 eV, but with an ε₂ of 15 that is too damped to count as a plasmon. The lowest zero that is sharp, or has little loss, is the plasmon at 15.99 eV.", "Up to 8 eV, the mean ε₂ of the transitions between bands has local peaks of 29 at 1.3 eV and 18 at 2.6 eV. For light polarised along c, the ε₂ of the transitions between bands is already over 1 at 0.3 eV, the lowest energy that is looked at, so no onset is given. A clear window, in which it stays under 1 just above the plasmon, is looked for only where the plasmon lies under 5 eV.", "The absorption of a small sphere of it in water has no strong, clear peak between 0.5 and 5 eV, but rises to 48 μm² per μm³ by 5 eV. The sphere's plasmon needs ε₁ near −3.5 and a small ε₂.", "From 4.66 eV to 5.77 eV, ε₁ is negative for one polarisation and positive for another, and that is the widest of several such stretches. But to count as hyperbolic it has to be larger in size than ε₂ in both, and no such range is 0.05 eV wide. Within that stretch it comes nearest at 5.57 eV, where ε is 1.2 + 9.7i across c and −0.91 + 7.4i along c."]}, "run_times": {"this_property": ["r²SCAN single point with independent-particle optics (18 atoms, 189 k-points, 328 bands, k·p interpolation between the k-points): 3.9 min on 4 vCPUs (AMD EPYC)."]}}